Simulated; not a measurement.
{"formula": "Ba2CuIn4Ga3", "space_group": "P-4m2", "property": "Bader charges", "method": {"name": "r²SCAN, with Bader's analysis of the density", "program": "our DFT code", "known_error": "In our tests on over 100 crystals, our DFT code's and VASP's mean charges of an element differed by 0.01 e in the median, and by about 0.3 e at most, in perchlorates, where our DFT code's match a calculation with all the electrons."}, "notes": ["Sites are numbered by element in the order of the structure's list, and are given only where an element's atoms differ by 0.05 e or more.", "A Bader charge is not an oxidation state: in a salt it's usually smaller, and in an alloy it also counts how the atoms share the space.", "Our own script averages the atoms' charges, and gives any maximum of the density on a bond between two like atoms of a non-metal or metalloid to those atoms.", "Electrons between the atoms, as in an electride, count as an atom's unless the density has a maximum there."], "structure": {"cell": {"a": 4.732, "c": 11.426}, "sites": [["Ba", "2g", 0, 0.5, 0.243], ["Cu", "1a", 0, 0, 0], ["In", "1c", 0.5, 0.5, 0.5], ["In", "1d", 0, 0, 0.5], ["In", "2g", 0, 0.5, 0.8811], ["Ga", "1b", 0.5, 0.5, 0], ["Ga", "2g", 0, 0.5, 0.6395]], "relaxed_in": "r²SCAN", "starting_structure": "a calculated one from the Alexandria database"}, "values": {"mean_charges_e": {"Ba": 1.23, "Cu": -0.4, "In": -0.18, "Ga": -0.45}, "charges_of_unlike_sites_e": {"In1": -0.14, "In2": -0.12, "In3": -0.23, "Ga1": -0.31, "Ga2": -0.51}, "mean_basin_volumes_Å3": {"Ba": 28.0, "Cu": 20.5, "In": 26.8, "Ga": 24.1}}, "ground_state": {"method": "r²SCAN", "program": "our DFT code", "energy_above_hull_meV_per_atom": 57, "magnetic_order": "none"}, "run_times": {"this_property": ["Our DFT code, r²SCAN single point with Bader charges (10 atoms, 384 k-points): 50 s on 4 vCPUs (AMD EPYC)."]}}